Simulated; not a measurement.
{"formula": "MgCuSn2P4", "space_group": "I-4", "property": "relaxed structure and formation energy", "method": {"name": "r²SCAN", "program": "dft", "known_error": "On compounds other than oxides and halides in our tests, it missed measured formation enthalpies by 0.06 eV per atom and volumes by 1.6% on average. Its competing phases and elements may have used any of our builds. Put on one zero, their energies agreed within 0.13 meV per atom in nine of ten, but about one magnetic run in fifty ended in another state."}, "notes": ["A learned potential took the relaxation's first steps, and DFT finished it. No distortion of lower symmetry was looked for, except any that an order of spins or orbitals brings, so the crystal may be unstable against one.", "The values with spin–orbit coupling rest on a further run, with no atom moved. All the others leave it out.", "The hull is built from a list of measured and predicted phases of these elements, in the same method. Most of those were relaxed by a learned potential and then loosely by DFT, which in a few left the potential's cell as it was.", "In our tests the cohesive energies of 22 transition metals missed by 0.4 eV per atom on average, and a compound carries its elements' errors in proportion.", "The states at the Fermi level are averaged over about 0.1 eV.", "A label such as Sn1 counts that element's sites, in the structure's order.", "Our list of phases has no other structure of this formula, so none was compared.", "r²SCAN puts grey tin, the reference for Sn, about 0.1 eV per atom too far below white tin, the metal (against the real difference in Mehl et al., arXiv:2010.07168). So a metal's formation energy can be about 0.1 eV too high for each Sn atom, as our fit to measured intermetallics also finds, with a wide scatter. That changes its energy above the hull only where elemental Sn is a competing phase."], "structure": {"cell": {"a": 5.692, "c": 11.374}, "sites": [["Mg", "2a", 0, 0, 0], ["Cu", "2c", 0, 0.5, 0.25], ["Sn", "2b", 0, 0, 0.5], ["Sn", "2d", 0, 0.5, 0.75], ["P", "8g", 0.2311, 0.269, 0.1333]], "relaxed_in": "r²SCAN", "before_relaxation": {"source": "a calculated one from the Open Quantum Materials Database", "space_group": "I-4", "cell": {"a": 5.732, "c": 11.417}, "sites": [["Mg", "2a", 0, 0, 0], ["Cu", "2c", 0, 0.5, 0.25], ["Sn", "2b", 0, 0, 0.5], ["Sn", "2d", 0, 0.5, 0.75], ["P", "8g", 0.2304, 0.2687, 0.1331]]}}, "values": {"formation_energy_eV_per_atom": -0.188, "energy_above_hull_meV_per_atom": 90, "cohesive_energy_eV_per_atom": 3.4, "band_gap_eV": 0.0, "states_at_fermi_level_per_eV_per_atom": 0.45, "unenhanced_sommerfeld_coefficient_mJ_per_K2_per_mol_of_atoms": 1.05, "density_g_per_cm3": 4.05, "volume_Å3_per_atom": 23.03, "magnetic_order": "none", "formation_energy_with_spin_orbit_eV_per_atom": -0.187, "band_gap_with_spin_orbit_eV": 0.0, "states_at_fermi_level_with_spin_orbit_per_eV_per_atom": 0.45, "dimensions_of_bonding": 3, "is_polar": false, "nearest_neighbours_Å": {"Cu–P": 2.28, "Mg–P": 2.52, "Sn–P": 2.52}, "neighbours": {"Mg": "4 P at 2.52 Å [MgP₄ tetrahedron]", "Cu": "4 P at 2.28 Å [CuP₄ tetrahedron]", "Sn1": "4 P at 2.52 Å [SnP₄ tetrahedron]", "Sn2": "4 P at 2.54 Å [SnP₄ tetrahedron, angles 106 to 117°]", "P": "1 Cu at 2.28 Å, 2 Sn at 2.52 and 2.54 Å and 1 Mg at 2.52 Å"}, "lowest_mixture_of_other_formulas": [{"formula": "Cu4SnP10", "space_group": "R3m", "share_of_atoms": 0.469, "formation_energy_eV_per_atom": -0.179, "structure_is_from": "the Materials Project"}, {"formula": "MgSnP2", "space_group": "I-42d", "share_of_atoms": 0.312, "formation_energy_eV_per_atom": -0.415, "structure_is_from": "the Materials Project"}, {"formula": "Sn", "share_of_atoms": 0.141}, {"formula": "Mg3P2", "space_group": "Ia-3", "share_of_atoms": 0.078, "formation_energy_eV_per_atom": -0.824, "structure_is_from": "the Materials Project"}], "energy_above_that_mixture_meV_per_atom": 90}, "notes_on_the_results": {"notes": ["Through its 4 P, Mg shares corners with 4 Cu and 8 Sn. Through its 4 P, Cu shares corners with 4 Mg and 8 Sn. Through its 4 P, each Sn shares corners with 4 Mg, 4 Cu and 4 Sn (Sn–P–Sn 105°).", "The formation energy is relative to hcp Mg, fcc Cu, grey Sn and black P (measured enthalpies usually start from red P or else from white P, which lies higher).", "No lower state came from starting with parallel or opposed spins."]}, "run_times": {"relaxation_and_ground_state": ["The learned potential PET-MAD, first guess at the structure, which DFT may not use (8 atoms): 15 s on 4 vCPUs (AMD EPYC).", "r²SCAN single point, 6 runs (8 atoms): from 6 s (200 k-points, light settings) to 17 s (432 k-points) on 4 vCPUs, summing to 78 s.", "r²SCAN single point, 2 runs (16 atoms, spin-polarised, light settings): 10 s (108 k-points) and 10 s (100 k-points) on 16 vCPUs.", "r²SCAN relaxation (8 atoms, 200 k-points, 5 steps): 6 s on 16 vCPUs (AMD EPYC).", "r²SCAN single point with band energies (8 atoms, 245 k-points, bands at 150 k-points): 14 s on 16 vCPUs (AMD EPYC).", "r²SCAN single point with density of states (8 atoms, 5×5×5 k-mesh, 10×10×10 k-mesh for the density of states): 7 s on 16 vCPUs (AMD EPYC).", "r²SCAN+SOC single point with density of states (8 atoms, 5×5×5 k-mesh, 10×10×10 k-mesh for the density of states): 20 s on 16 vCPUs (AMD EPYC).", "Together these used 24 vCPU-minutes."]}}